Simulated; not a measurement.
{"formula": "OsNF3", "space_group": "Cmcm", "property": "relaxed structure and formation energy", "method": {"name": "r²SCAN+rVV10", "program": "dft", "known_error": "On layered crystals in our tests, it missed measured formation enthalpies by 0.08 eV per atom and volumes by 1.9% on average; but in 131 F-rich crystals, r²SCAN+rVV10, mostly without a U, made every volume smaller than the measured one, by 6% on average. Its competing phases and elements may have used any of our builds. Put on one zero, their energies agreed within 0.13 meV per atom in nine of ten, but about one magnetic run in fifty ended in another state."}, "notes": ["A learned potential took the relaxation's first steps, and DFT finished it. No distortion of lower symmetry was looked for, except any that an order of spins or orbitals brings, so the crystal may be unstable against one.", "The values with spin–orbit coupling rest on a further run, with no atom moved and the spins started along c. All the others leave it out.", "The hull is built from a list of measured and predicted phases of these elements, in the same method. Most of those were relaxed by a learned potential and then loosely by DFT, which in a few left the potential's cell as it was.", "In our tests the cohesive energies of 22 transition metals missed by 0.4 eV per atom on average, and a compound carries its elements' errors in proportion.", "A label such as F1 counts that element's sites, in the structure's order.", "The formation energy is relative to hcp Os, N₂ molecules and F₂ molecules.", "Our list of phases has no other structure of this formula, so none was compared.", "Its gap is called direct or indirect in the zone of the magnetic cell, which is twice as large as the crystal's primitive cell and folds its bands.", "r²SCAN+rVV10 can choose the wrong magnetic order, or give one to a crystal that really has none."], "caution": "Some of these results are doubtful; see the notes after them.", "values": {"formation_energy_eV_per_atom": -1.389, "energy_above_hull_meV_per_atom": 21, "cohesive_energy_eV_per_atom": 4.6, "band_gap_eV": 0.09, "gap_is_direct": false, "least_direct_gap_eV": 0.12, "density_g_per_cm3": 7.41, "volume_Å3_per_atom": 11.7, "magnetic_order": "antiferromagnetic", "kind_of_order_is_decided_in_this_method": false, "net_moment_μB_per_formula_unit": 0.0, "formation_energy_with_spin_orbit_eV_per_atom": -1.394, "band_gap_with_spin_orbit_eV": 0.0, "dimensions_of_bonding": 2, "is_polar": false, "nearest_neighbours_Å": {"Os–N": 1.77, "Os–F": 1.89}, "neighbours": {"Os": "2 N at 1.77 Å and 4 F (2 at 1.89 and 2 at 2.05 Å) [OsN₂F₄ octahedron, uneven bonds, angles 81 to 98°]", "N": "2 Os at 1.77 Å (180° apart)", "F1": "2 Os at 2.05 Å (180° apart)", "F2": "1 Os at 1.89 Å"}, "shortest_distances_of_other_pairs_Å": {"Os–Os": 3.53}, "lowest_mixture_of_other_formulas": [{"formula": "OsF5", "space_group": "P2_1/c", "share_of_atoms": 0.72, "formation_energy_eV_per_atom": -1.945, "structure_is_from": "the Materials Project"}, {"formula": "N2", "space_group": "P4_2/mnm", "share_of_atoms": 0.2, "formation_energy_eV_per_atom": -0.047, "structure_is_from": "the Materials Project"}, {"formula": "Os", "share_of_atoms": 0.08}], "energy_above_that_mixture_meV_per_atom": 21}, "structure": {"cell": {"a": 8.066, "b": 5.431, "c": 5.344}, "sites": [["Os", "4c", 0, 0.2126, 0.25], ["N", "4a", 0, 0, 0], ["F", "4b", 0, 0.5, 0], ["F", "8g", 0.2309, 0.2683, 0.25]], "relaxed_in": "r²SCAN+rVV10", "before_relaxation": {"source": "a guess, made by putting other elements into another crystal's structure, and relaxing or resizing it with learned potentials", "space_group": "Cmcm", "cell": {"a": 8.419, "b": 5.485, "c": 5.295}, "sites": [["Os", "4c", 0, 0.2122, 0.25], ["N", "4a", 0, 0, 0], ["F", "4b", 0, 0.5, 0], ["F", "8g", 0.2202, 0.274, 0.25]]}}, "notes_on_the_results": {"notes": ["Through its 2 N and 4 F, Os shares corners with 4 Os (Os–N/F–Os 180°).", "The strongest bonds, judged by their lengths, form layers, and the shortest contact between those is F–F at 2.70 Å.", "The relaxed crystal is itself among the listed phases, one built by analogy with a form of OsOF₃.", "The magnetic order is undecided, since the lowest states are too close to rank with confidence.", "In its magnetic order, a distortion shifts atoms by up to 0.02 Å, which is averaged out in the structure that is given.", "With spin–orbit coupling any gap is at most 0.04 eV.", "In r²SCAN+rVV10, a gap as narrow as this crystal's is often half the real one, or less.", "Spin–orbit coupling takes its largest spin moment from 0.28 to 0.16 μB."]}, "run_times": {"relaxation_and_ground_state": ["The learned potential PET-MAD, first guess at the structure, which DFT may not use (10 atoms): 12 s on 4 vCPUs (AMD EPYC).", "r²SCAN+rVV10 single point, 7 runs (10 atoms): from 9 s (180 k-points, light settings) to 26 s (180 k-points, spin-polarised, light settings) on 4 vCPUs (Intel Xeon), summing to 1.8 min.", "r²SCAN+rVV10 single point, 8 runs (20 atoms, spin-polarised, light settings): from 6 s to 33 s (both of those: 90 k-points) on 16 vCPUs (Intel Xeon), summing to 97 s.", "r²SCAN+rVV10 relaxation, 9 runs (spin-polarised): from 15 s (10 atoms, 720 k-points, 2 steps) to 70 s (20 atoms, 360 k-points, 6 steps) on 16 vCPUs (Intel Xeon), summing to 6.1 min.", "r²SCAN+rVV10 single point with band energies, 5 runs (20 atoms, spin-polarised): from 11 s (60 k-points, bands at 14 k-points) to 80 s (360 k-points, bands at 327 k-points) on 16 vCPUs (Intel Xeon), summing to 4.3 min.", "r²SCAN+rVV10+SOC single point with band energies (20 atoms, 60 k-points, bands at 14 k-points): 44 s on 16 vCPUs (Intel Xeon).", "Together these used 3.5 vCPU-hours."]}}